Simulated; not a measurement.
{"material": "amorphous Zr₀.₈Ta₀.₂O₂.₁ on 4H-SiC", "family": "amorphous insulators on GaN and silicon carbide", "design": {"channel": "4H-SiC", "host": "Zr", "guest": "Ta", "share": 0.2, "nitrogen": 0}, "what": "one cell of amorphous Zr₀.₈Ta₀.₂O₂.₁", "formula": "Ta6Zr24O63", "method": "Quenched from the melt with the learned potential PET-MAD, which also gave the vibrations, and relaxed with its cell in r²SCAN (our DFT code). The gap with vibrations is from one snapshot, so its difference from the gap at rest is noisy. A gap is at Γ. It passes over one filled level for every 20 anions, and up to as many empty ones that are spread over fewer than ten atoms. The optical permittivity is from r²SCAN in VASP.", "check_against_measurements": {"summary": "Barriers for holes were compared with 18 photoemission values from three groups, mostly of simple oxides on GaN. A change of insulator within one group's values was 0.63 eV off, against 1.03 eV for predicting no change, but among the metal oxides alone it was hardly better than predicting no change. Barriers for electrons failed the same check (1.6 eV off, no better than no change), and oxynitrides, the interface's own dipole and the other properties are unchecked.", "properties": {"barrier for holes": {"bar": "missed, with an error in a change of 0.63 eV, where 0.5 was allowed and predicting no change gives 1.03", "least_change_taken_as_resolved": "0.65 eV"}}, "failed": {"barrier for electrons": "an error in a change of 1.63 eV, against a bar of 0.50 and 1.60 for predicting no change"}}, "known_limit": "Against 12 measured cases on GaN and SiC, ten of this method's conduction edges were within about 0.8 eV, as often high as low. MgO's was about 3 eV too low, and that of an oxide of Al and Ti 1.5 eV too high. So a change in the barrier for electrons between insulators was no better than predicting none.", "caveats": ["By our own rule, a cell is partly crystallised if its cations' strongest Bragg peak is over half a perfect crystal's. Glassy ones have 0.15 to 0.4 of it, and some lie between.", "The hybrid's gaps of these glasses can miss those of real films by about 2 eV either way. Silica's is 9.9 eV against a measured 8.9 (Afanas'ev and Stesmans, 2000), and MgO's barriers on GaN are 2.3 eV for holes and 0.1 for electrons, against a measured 1.2 and 2.8 (Supardan and colleagues, 2019)."], "quench_ps": 14.1, "partly_crystallised": false, "density_g_cm3": 5.751, "optical_permittivity_zz": 4.386, "gap_ev": {"r2scan": 4.209, "hse06": 5.303, "dielectric_dependent_pbe0": 5.862, "dielectric_dependent_pbe0_with_vibrations": 5.489}, "cations": {"Ta": {"anions_around": 5.833, "median_bond_angstrom": 1.966}, "Zr": {"anions_around": 6.333, "median_bond_angstrom": 2.131}}, "largest_force_left_ev_angstrom": 0.041, "structure_from_learned_potential": {"lattice_angstrom": [[10.746, 0.0, 0.0], [0.0, 10.746, 0.0], [0.0, 0.0, 10.746]], "sites_fractional": [["Zr", 0.4338, 0.4652, 0.7127], ["O", 0.323, 0.3854, 0.5474], ["Zr", 0.6592, 0.1305, 0.1235], ["Zr", 0.5996, 0.8295, 0.21], ["O", 0.2483, 0.1692, 0.9043], ["Ta", 0.8776, 0.7585, 0.7788], ["Zr", 0.3847, 0.827, 0.504], ["Zr", 0.7387, 0.4683, 0.7137], ["O", 0.8808, 0.4824, 0.3047], ["Ta", 0.1907, 0.2585, 0.5383], ["O", 0.1049, 0.3976, 0.4483], ["O", 0.8025, 0.35, 0.8968], ["Zr", 0.6024, 0.6367, 0.9578], ["O", 0.3649, 0.9614, 0.9036], ["O", 0.2168, 0.7855, 0.9721], ["O", 0.584, 0.4753, 0.5997], ["O", 0.6112, 0.2711, 0.2336], ["Zr", 0.3244, 0.7956, 0.8039], ["O", 0.1058, 0.4651, 0.9491], ["O", 0.5789, 0.5085, 0.0989], ["Zr", 0.2056, 0.3064, 0.0321], ["O", 0.2321, 0.8154, 0.6252], ["Ta", 0.355, 0.089, 0.2742], ["O", 0.3683, 0.3762, 0.079], ["O", 0.9488, 0.8132, 0.6297], ["O", 0.7412, 0.9679, 0.2006], ["O", 0.7835, 0.067, 0.9789], ["O", 0.1957, 0.1604, 0.384], ["Zr", 0.8745, 0.9223, 0.0724], ["Zr", 0.0356, 0.1066, 0.295], ["O", 0.9629, 0.6827, 0.393], ["Ta", 0.9303, 0.3645, 0.0331], ["O", 0.0199, 0.0249, 0.1235], ["Zr", 0.8376, 0.1809, 0.5697], ["O", 0.488, 0.7234, 0.8353], ["O", 0.1841, 0.6146, 0.1504], ["Zr", 0.2097, 0.9918, 0.0085], ["Zr", 0.0692, 0.6614, 0.0152], ["O", 0.2887, 0.5803, 0.774], ["Zr", 0.6272, 0.9384, 0.6515], ["O", 0.4322, 0.9317, 0.6739], ["O", 0.0288, 0.172, 0.5773], ["O", 0.1115, 0.5982, 0.5685], ["O", 0.3716, 0.5239, 0.2917], ["O", 0.5945, 0.2108, 0.9737], ["O", 0.4635, 0.7688, 0.327], ["O", 0.48, 0.7439, 0.0886], ["O", 0.7287, 0.7491, 0.0814], ["O", 0.236, 0.7329, 0.3885], ["O", 0.9352, 0.8306, 0.9249], ["Zr", 0.1133, 0.5061, 0.752], ["Ta", 0.4832, 0.4103, 0.2101], ["O", 0.0599, 0.3189, 0.1536], ["O", 0.7379, 0.8647, 0.775], ["Zr", 0.6043, 0.6159, 0.4706], ["O", 0.0217, 0.2444, 0.9318], ["O", 0.908, 0.5425, 0.0677], ["O", 0.7113, 0.2762, 0.6912], ["O", 0.8198, 0.2739, 0.1367], ["O", 0.8759, 0.1781, 0.3631], ["O", 0.5783, 0.4891, 0.8367], ["O", 0.3786, 0.9957, 0.42], ["Zr", 0.9439, 0.5173, 0.4951], ["O", 0.5764, 0.7969, 0.5384], ["O", 0.1077, 0.9848, 0.8497], ["O", 0.2738, 0.9187, 0.1868], ["O", 0.9763, 0.7709, 0.1515], ["O", 0.2583, 0.1274, 0.6462], ["O", 0.2367, 0.141, 0.1399], ["O", 0.4016, 0.2522, 0.2968], ["O", 0.5067, 0.0262, 0.1896], ["O", 0.0313, 0.6586, 0.8217], ["Zr", 0.0768, 0.8009, 0.4938], ["Zr", 0.7662, 0.3407, 0.3195], ["O", 0.4062, 0.6205, 0.5382], ["O", 0.7181, 0.0469, 0.5354], ["O", 0.8755, 0.1223, 0.7562], ["Zr", 0.3155, 0.7363, 0.1954], ["O", 0.7691, 0.6251, 0.8333], ["Zr", 0.2602, 0.539, 0.4455], ["Zr", 0.8549, 0.6538, 0.2285], ["O", 0.0413, 0.9526, 0.3917], ["Ta", 0.7231, 0.1881, 0.8494], ["O", 0.7739, 0.603, 0.5637], ["O", 0.7044, 0.7151, 0.3234], ["O", 0.146, 0.3257, 0.712], ["O", 0.4224, 0.2944, 0.7676], ["Zr", 0.0712, 0.1471, 0.7771], ["O", 0.8144, 0.36, 0.5015], ["O", 0.9333, 0.467, 0.684], ["O", 0.6155, 0.4703, 0.345], ["Zr", 0.3935, 0.1123, 0.7788], ["O", 0.59, 0.0866, 0.7715]]}, "structure_after_r2scan": {"lattice_angstrom": [[10.796, 0.024, -0.06], [0.024, 10.662, 0.146], [-0.06, 0.146, 10.746]], "sites_fractional": [["Zr", 0.4339, 0.4662, 0.7046], ["O", 0.3217, 0.382, 0.5406], ["Zr", 0.6642, 0.133, 0.1261], ["Zr", 0.5989, 0.8285, 0.2076], ["O", 0.2471, 0.1708, 0.9058], ["Ta", 0.8814, 0.7544, 0.778], ["Zr", 0.3835, 0.823, 0.5069], ["Zr", 0.7376, 0.469, 0.7097], ["O", 0.8814, 0.4841, 0.3061], ["Ta", 0.1888, 0.2575, 0.5358], ["O", 0.1028, 0.4004, 0.4442], ["O", 0.7994, 0.3502, 0.896], ["Zr", 0.6046, 0.6342, 0.9571], ["O", 0.3618, 0.9607, 0.9057], ["O", 0.2218, 0.7822, 0.982], ["O", 0.5833, 0.4716, 0.5931], ["O", 0.6128, 0.2681, 0.239], ["Zr", 0.3232, 0.7943, 0.8067], ["O", 0.1043, 0.4675, 0.9532], ["O", 0.5785, 0.4999, 0.0919], ["Zr", 0.203, 0.3061, 0.033], ["O", 0.2313, 0.8145, 0.6253], ["Ta", 0.3575, 0.084, 0.2728], ["O", 0.3608, 0.3824, 0.082], ["O", 0.9481, 0.8099, 0.6255], ["O", 0.7436, 0.9642, 0.1968], ["O", 0.7863, 0.0714, 0.9795], ["O", 0.1951, 0.1653, 0.3833], ["Zr", 0.876, 0.9222, 0.0686], ["Zr", 0.0365, 0.1153, 0.2871], ["O", 0.9631, 0.6846, 0.3932], ["Ta", 0.9282, 0.3661, 0.0301], ["O", 0.0202, 0.0243, 0.1218], ["Zr", 0.8364, 0.1774, 0.5711], ["O", 0.4902, 0.731, 0.8382], ["O", 0.1796, 0.6125, 0.1614], ["Zr", 0.2094, 0.9908, 0.0113], ["Zr", 0.0691, 0.6616, 0.0188], ["O", 0.293, 0.5809, 0.7754], ["Zr", 0.6238, 0.9341, 0.6567], ["O", 0.4288, 0.9304, 0.6761], ["O", 0.0281, 0.175, 0.5804], ["O", 0.1143, 0.5963, 0.5673], ["O", 0.3765, 0.5282, 0.2899], ["O", 0.5947, 0.212, 0.9746], ["O", 0.4668, 0.7669, 0.3298], ["O", 0.4812, 0.738, 0.0905], ["O", 0.7281, 0.7471, 0.0805], ["O", 0.2362, 0.7342, 0.3876], ["O", 0.9345, 0.8207, 0.9292], ["Zr", 0.1166, 0.5103, 0.7517], ["Ta", 0.4824, 0.408, 0.2112], ["O", 0.0545, 0.309, 0.1551], ["O", 0.7457, 0.8669, 0.7769], ["Zr", 0.6, 0.617, 0.4644], ["O", 0.0215, 0.2501, 0.9296], ["O", 0.9085, 0.5432, 0.0674], ["O", 0.7089, 0.2758, 0.6887], ["O", 0.8162, 0.2786, 0.1362], ["O", 0.8763, 0.1773, 0.3628], ["O", 0.5779, 0.4949, 0.8279], ["O", 0.3769, 0.9947, 0.4227], ["Zr", 0.943, 0.5193, 0.4965], ["O", 0.573, 0.7922, 0.5457], ["O", 0.1027, 0.9851, 0.8559], ["O", 0.2823, 0.9176, 0.1875], ["O", 0.978, 0.771, 0.1537], ["O", 0.2547, 0.1273, 0.6505], ["O", 0.2338, 0.1394, 0.1424], ["O", 0.4032, 0.2499, 0.2916], ["O", 0.5097, 0.0278, 0.192], ["O", 0.0432, 0.6667, 0.8216], ["Zr", 0.0774, 0.8033, 0.4921], ["Zr", 0.7674, 0.3416, 0.3204], ["O", 0.4015, 0.616, 0.5368], ["O", 0.7137, 0.0453, 0.5409], ["O", 0.8756, 0.1257, 0.7582], ["Zr", 0.3178, 0.7304, 0.194], ["O", 0.7721, 0.6227, 0.8319], ["Zr", 0.2546, 0.5379, 0.4382], ["Zr", 0.8548, 0.6562, 0.2292], ["O", 0.0468, 0.9575, 0.3882], ["Ta", 0.7195, 0.1883, 0.8485], ["O", 0.7706, 0.602, 0.5577], ["O", 0.7057, 0.7171, 0.3234], ["O", 0.1465, 0.3308, 0.7099], ["O", 0.4241, 0.2936, 0.7644], ["Zr", 0.0712, 0.151, 0.7786], ["O", 0.8177, 0.3594, 0.5031], ["O", 0.9332, 0.4766, 0.6877], ["O", 0.616, 0.4716, 0.3399], ["Zr", 0.3931, 0.1113, 0.7799], ["O", 0.5886, 0.0823, 0.7752]]}, "run_times": ["r²SCAN and HSE06 on the channel's crystal in our DFT code (8 atoms): 8 s on 16 vCPUs (Intel Xeon).", "melt, quench and vibrations of the glass with PET-MAD, 6 runs (93 atoms): 1,764 to 1,951 s each on 4 vCPUs (AMD EPYC).", "r²SCAN relaxation of the glass in our DFT code, 6 runs (93 atoms): 109 to 373 s each on 16 vCPUs (AMD EPYC, Intel Xeon).", "levels of the glass in our DFT code, once with HSE06 and twice with dielectric-dependent PBE0, 6 runs (93 atoms): 173 to 375 s each on 16 vCPUs (AMD EPYC).", "melt and quench of the insulator on the channel with PET-MAD, 10 runs (273 atoms): 661 to 1,506 s each on 16 vCPUs (AMD EPYC, Intel Xeon).", "r²SCAN relaxation of the stack in our DFT code, 10 runs (369 atoms): 159 to 1,036 s each on 16 vCPUs (AMD EPYC, Intel Xeon)."]}